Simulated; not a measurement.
{"formula": "CuInGa", "space_group": "Pmmm", "property": "orbital make-up of the electronic states", "method": {"name": "r²SCAN, with Löwdin's projections of the states", "program": "our DFT code", "known_error": "In our tests on 61 crystals, our DFT code and VASP agreed within 0.05 eV on a centre and 1 point on a share nine times in ten, but another choice of orbitals often changes a share by 10 to 60% of itself, and typically moves a centre by 0.1 eV, or by 0.3 for an early metal's d and 0.7 for a metal's p."}, "notes": ["Our DFT code projects the states on free atoms' orbitals, made orthogonal by Löwdin's method, and our own script averages over energy, so counts and shares are approximate.", "A shell's centre is the mean energy of the middle 80% of its filled states, over all its element's atoms, and its marks are the means around their 10% and 90% points. Its count includes its share of the bonds, so a formally empty shell has one too.", "Energies are from the Fermi level, and states are counted down to −12 eV, or −17 for In 5s, In 5p, Ga 4s and Ga 4p. A shell may have gaps between its marks, so its centre is a mean and needn't be a level. Weight in a distant band can pull a mark far out, and the centre too.", "Densities of states are of both spins, and are converged to about 5%, except beside narrow peaks and in dips. Those at the Fermi level are averaged over about 0.1 eV, so beside a steep edge they take in its tail.", "The rest of the states lies in shells that aren't named, such as most elements' outer s, or in no orbital, as between the atoms. Most metals' empty p shells aren't projected on, so their neighbours' counts and shares take in part of that weight.", "These states are calculated without spin–orbit coupling, which would split In 5p."], "values": {"filled_shells": {"Cu 3d": {"electrons_per_atom": 9.7, "centre_eV": -3.66, "lower_mark_eV": -4.7, "upper_mark_eV": -2.7}, "In 5s": {"electrons_per_atom": 1.1, "centre_eV": -5.83, "lower_mark_eV": -9.4, "upper_mark_eV": -1.5}, "In 5p": {"electrons_per_atom": 2.1, "centre_eV": -3.72, "lower_mark_eV": -8.4, "upper_mark_eV": -0.7}, "Ga 4s": {"electrons_per_atom": 1.2, "centre_eV": -6.37, "lower_mark_eV": -9.7, "upper_mark_eV": -1.6}, "Ga 4p": {"electrons_per_atom": 2.2, "centre_eV": -3.71, "lower_mark_eV": -8.2, "upper_mark_eV": -0.8}}, "states_at_the_fermi_level_per_eV_per_atom": 0.27, "mean_states_per_eV_per_atom_in_ranges_from_the_fermi_level": {"−1.5 to 0 eV": 0.33, "−0.3 to 0 eV": 0.27, "0 to 0.3 eV": 0.27, "0 to 1.5 eV": 0.27}, "shares_at_the_fermi_level_percent": {"In 5p": 36, "Ga 4p": 30, "Ga 4s": 10, "Cu 3d": 10, "In 5s": 7, "the rest": 7}, "states_at_the_fermi_level_per_eV_per_atom_of_its_element": {"Cu 3d": 0.08, "In 5s": 0.056, "In 5p": 0.29, "Ga 4s": 0.08, "Ga 4p": 0.24}}, "structure": {"cell": {"a": 2.949, "b": 5.957, "c": 6.114}, "sites": [["Cu", "2q", 0, 0, 0.2928], ["In", "2o", 0.5, 0.2619, 0], ["Ga", "2p", 0.5, 0.2868, 0.5]], "relaxed_in": "r²SCAN", "starting_structure": "a calculated one from the Alexandria database"}, "ground_state": {"method": "r²SCAN", "program": "our DFT code", "energy_above_hull_meV_per_atom": 64, "magnetic_order": "none"}, "notes_on_the_results": {"notes": ["Within 1.5 eV of the Fermi level the density of states, per eV and atom and averaged over about 0.1 eV, is highest (0.41) at −1.40 eV. Within 1.5 eV of the Fermi level it is lowest (0.22) at +0.60 eV."]}, "run_times": {"this_property": ["Our DFT code, r²SCAN single point with density of states (6 atoms, 432 k-points, 2,662-point k-mesh for the density of states): 21 s on 16 vCPUs (Intel Xeon)."]}}